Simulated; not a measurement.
{"formula": "HoCrO4", "space_group": "I4_122", "property": "magnetic ground state among collinear orders", "method": {"name": "r²SCAN+U (U = 1 eV on Cr)", "program": "our DFT code", "known_error": "On oxides and halides with a U in our tests, it told rightly whether a magnet has a net moment or is an antiferromagnet in 158 of 184, missed measured ordered moments by 0.3 μB on average, and gave an order to 10 of 11 that really have none. Its competing phases and elements may have used one too. Put on one zero, their energies agreed within 0.13 meV per atom in nine of ten, but about one magnetic run in fifty ended in another state."}, "notes": ["The moments are spins alone, and a site's is that within a sphere whose radius is about 0.4 of its atom's shortest bond.", "Ho is calculated as trivalent, with its 4f electrons held in the core, so their moment and levels are left out. Its PAW file is pslibrary's, regenerated with an added f projector that was set by agreement with VASP.", "With a U, an order of the d orbitals can distort a crystal far more than it really does."], "caution": "Some of these results are doubtful; see the notes after them.", "values": {"magnetic_order_without_4f_moments": "ferromagnetic", "kind_of_order_is_decided_in_this_method": true, "net_moment_without_4f_moments_μB_per_formula_unit": 1.0, "magnetisation_without_4f_moments_T": 0.15, "site_moments_without_4f_moments_μB": {"Cr": 0.8}, "list_of_orders": [{"order": "parallel spins", "energy_meV_per_magnetic_atom": 0}, {"order": "spins opposed in 1/4 of the Cr–Cr pairs at 3.86 Å, 1/4 at 5.85 Å and half at 5.89 Å", "energy_meV_per_magnetic_atom": 4.5}, {"order": "spins opposed in 1/4 of the Cr–Cr pairs at 3.86 Å, 3/4 at 5.85 Å and half at 5.89 Å", "energy_meV_per_magnetic_atom": 5.1}, {"order": "spins opposed in half of the Cr–Cr pairs at 3.86 Å, half at 5.85 Å and half at 5.89 Å", "energy_meV_per_magnetic_atom": 8.3}, {"order": "spins opposed in all of the Cr–Cr pairs at 3.86 Å, all at 5.85 Å and none at 5.89 Å", "energy_meV_per_magnetic_atom": 15.8}]}, "structure": {"cell": {"a": 7.074, "c": 6.211}, "sites": [["Ho", "4a", 0, 0, 0], ["Cr", "4b", 0, 0, 0.5], ["O", "16g", 0.0049, 0.6835, 0.925]], "relaxed_in": "r²SCAN+U (U = 1 eV on Cr)", "starting_structure": "a measured one from the Crystallography Open Database"}, "measured": ["The measured magnetic order is ferromagnetic, by neutron diffraction, at low temperature (quoted by Palacios et al., Journal of Solid State Chemistry, 2022). The calculation holds the 4f electrons of Ho in the core, and so leaves out their moments.", "A real order can be non-collinear, or repeat over a longer distance than any of the few arrangements that are calculated."], "ground_state": {"method": "r²SCAN+U", "program": "our DFT code", "energy_above_hull_meV_per_atom": 0}, "notes_on_the_results": {"notes": ["By their coarse meshes of k-points, the list's energies can be several meV off.", "The crystal's structure is within 0.1 Å of space group I4_1/amd.", "The crystal's relaxation began in space group I4_1/amd with 12 atoms in the primitive cell, and didn't keep that symmetry.", "This is the lowest state found from 13 collinear starts. The list's distances and energies, per Cr, are from rougher runs with fewer k-points, on the structure relaxed from parallel spins. With the two compared states relaxed and with the full k-points, the best other state of short period lies 5.0 meV per Cr higher. An order that turns over less often, as with two layers up and two down, lies closer to parallel spins, at +4.5 meV per Cr with the full k-points, but isn't counted as the best other state. The list leaves out further states, from +9.1 up.", "The electrons with a U may settle in several states, and this is the lowest that a search found in this cell. The orbitals with a U have less symmetry than the starting structure, and the atoms were free to follow. A run that starts from free atoms' orbitals, with high parallel spins, ends instead in a metal. Before DFT's relaxation, which may have begun from a structure that a learned potential had relaxed, that lies 4 meV per atom above the lowest state that a search of the orbitals finds.", "In our tests on oxides of tetravalent or pentavalent Cr, so narrow a gap in r²SCAN with a U was typically a quarter of HSE06's. So it may be several times too narrow, though the only one that we could set against measurement was too wide."]}}